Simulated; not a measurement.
{"formula": "Ti2FeNiPt2Al2", "space_group": "P-4m2", "property": "relaxed structure and formation energy", "method": {"name": "r²SCAN", "program": "dft", "known_error": "On magnetic metals in our tests, it missed measured formation enthalpies by 0.08 eV per atom and volumes by 2% on average. Its competing phases and elements may have used one too. Put on one zero, their energies agreed within 0.13 meV per atom in nine of ten, but about one magnetic run in fifty ended in another state."}, "notes": ["A learned potential took the relaxation's first steps, and DFT finished it. No distortion of lower symmetry was looked for, except any that an order of spins or orbitals brings, so the crystal may be unstable against one.", "The values with spin–orbit coupling rest on a further run, with no atom moved and the spins started along c. All the others leave it out.", "The hull is built from a list of measured and predicted phases of these elements, in the same method. Most of those were relaxed by a learned potential and then loosely by DFT, which in a few left the potential's cell as it was.", "In our tests the cohesive energies of 22 transition metals missed by 0.4 eV per atom on average, and a compound carries its elements' errors in proportion.", "The states at the Fermi level are averaged over about 0.1 eV.", "A label such as Pt1 counts that element's sites, in the structure's order.", "Our list of phases has no other structure of this formula, so none was compared.", "r²SCAN puts the magnetic metals Cr, Fe and Co too low in energy beside many of their compounds, so one that has been made can seem unstable, most of all where that element is among its competing phases. In our tests, the formation energies of CoSb, Co₂P, Zr₂Co, HfCo₂, FeGe, FeSi and Cr₃Si lay about 0.1 to 0.2 eV per atom above measured ones, but those of Pt's alloys with Cr or Fe (CrPt₃, FePt, FePt₃ and Fe₃Pt) lay about as far below.", "r²SCAN can give a metal moments that are too large, or that the real one lacks, and can choose the wrong order."], "structure": {"cell": {"a": 4.282, "c": 6.075}, "sites": [["Ti", "2g", 0, 0.5, 0.2488], ["Fe", "1a", 0, 0, 0], ["Ni", "1c", 0.5, 0.5, 0.5], ["Pt", "1b", 0.5, 0.5, 0], ["Pt", "1d", 0, 0, 0.5], ["Al", "2g", 0, 0.5, 0.7489]], "relaxed_in": "r²SCAN", "before_relaxation": {"source": "a calculated one from the Open Quantum Materials Database", "space_group": "P-4m2", "cell": {"a": 4.298, "c": 6.081}, "sites": [["Ti", "2g", 0, 0.5, 0.2494], ["Fe", "1a", 0, 0, 0], ["Ni", "1c", 0.5, 0.5, 0.5], ["Pt", "1b", 0.5, 0.5, 0], ["Pt", "1d", 0, 0, 0.5], ["Al", "2g", 0, 0.5, 0.75]]}}, "values": {"formation_energy_eV_per_atom": -0.813, "energy_above_hull_meV_per_atom": 0, "cohesive_energy_eV_per_atom": 5.47, "band_gap_eV": 0.0, "states_at_fermi_level_per_eV_per_atom": 0.51, "unenhanced_sommerfeld_coefficient_mJ_per_K2_per_mol_of_atoms": 1.19, "density_g_per_cm3": 9.76, "volume_Å3_per_atom": 13.92, "magnetic_order": "antiferromagnetic", "kind_of_order_is_decided_in_this_method": true, "net_moment_μB_per_formula_unit": 0.0, "formation_energy_with_spin_orbit_eV_per_atom": -0.81, "band_gap_with_spin_orbit_eV": 0.0, "states_at_fermi_level_with_spin_orbit_per_eV_per_atom": 0.5, "dimensions_of_bonding": 3, "is_polar": false, "nearest_neighbours_Å": {"Ni–Al": 2.62, "Pt–Al": 2.62, "Ti–Fe": 2.62, "Ti–Pt": 2.62}, "neighbours": {"Ti": "2 Fe at 2.62 Å, 4 Pt (2 at 2.62 and 2 at 2.63 Å), 2 Ni at 2.63 Å and 6 Al (4 at 3.03 and 2 at 3.04 Å)", "Fe": "4 Ti at 2.62 Å, 4 Al at 2.63 Å and 6 Pt (4 at 3.03 and 2 at 3.04 Å)", "Ni": "4 Al at 2.62 Å, 4 Ti at 2.63 Å and 6 Pt (4 at 3.03 and 2 at 3.04 Å)", "Pt1": "4 Ti at 2.62 Å, 4 Al at 2.63 Å, 4 Fe at 3.03 Å and 2 Ni at 3.04 Å", "Pt2": "4 Al at 2.62 Å, 4 Ti at 2.63 Å, 4 Ni at 3.03 Å and 2 Fe at 3.04 Å", "Al": "2 Ni at 2.62 Å, 4 Pt (2 at 2.62 and 2 at 2.63 Å), 2 Fe at 2.63 Å and 6 Ti (4 at 3.03 and 2 at 3.04 Å)"}, "lowest_mixture_of_other_formulas": [{"formula": "TiPtAl", "space_group": "P-62c", "share_of_atoms": 0.312, "formation_energy_eV_per_atom": -0.994, "structure_is_by_analogy": true}, {"formula": "Ni2TiAl", "space_group": "Fm-3m", "share_of_atoms": 0.233, "formation_energy_eV_per_atom": -0.636, "structure_is_from": "the Materials Project"}, {"formula": "TiPt", "space_group": "P2_1/m", "share_of_atoms": 0.175, "formation_energy_eV_per_atom": -1.005, "structure_is_by_analogy": true}, {"formula": "Pt2Al3", "space_group": "P-3m1", "share_of_atoms": 0.146, "formation_energy_eV_per_atom": -1.083, "structure_is_from": "the Materials Project"}, {"formula": "Fe15Ni", "space_group": "Pm-3m", "share_of_atoms": 0.133, "formation_energy_eV_per_atom": -0.029, "structure_is_by_analogy": true}], "energy_above_that_mixture_meV_per_atom": -17}, "notes_on_the_results": {"notes": ["The formation energy is relative to ω-Ti (lower in r²SCAN than its usual form), ferromagnetic bcc Fe, ferromagnetic fcc Ni, fcc Pt and fcc Al."]}, "run_times": {"relaxation_and_ground_state": ["The learned potential PET-OMat, first guess at the structure, which DFT may not use (8 atoms): 11 s on 4 vCPUs (AMD EPYC).", "r²SCAN single point, 10 runs: from 12 s (8 atoms, 392 k-points, light settings) to 52 s (8 atoms, 768 k-points, spin-polarised) on 4 vCPUs (AMD EPYC), summing to 4.8 min.", "r²SCAN single point, 6 runs (16 atoms, spin-polarised): from 10 s (196 k-points, light settings) to 29 s (392 k-points) on 16 vCPUs (AMD EPYC), summing to 1.9 min.", "r²SCAN relaxation, 2 runs (spin-polarised): 14 s (8 atoms, 360 k-points, 5 steps) and 48 s (16 atoms, 392 k-points, 4 steps) on 16 vCPUs (AMD EPYC).", "r²SCAN single point, 3 runs (8 atoms, spin-polarised, light settings): from 72 s (384 k-points) to 75 s (400 k-points) on 4 vCPUs (AMD EPYC), summing to 3.7 min.", "r²SCAN single point with band energies (16 atoms, 392 k-points, bands at 113 k-points, spin-polarised): 53 s on 16 vCPUs (AMD EPYC).", "r²SCAN single point with density of states (16 atoms, 5×5×5 k-mesh, 10×10×10 k-mesh for the density of states, spin-polarised): 39 s on 16 vCPUs (AMD EPYC).", "r²SCAN+SOC single point with density of states (16 atoms, 5×5×5 k-mesh, 10×10×10 k-mesh for the density of states): 4.1 min on 16 vCPUs (AMD EPYC).", "Together these used 2.8 vCPU-hours."]}}